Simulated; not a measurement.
{"material": "amorphous Ge₁₆S₅₀Te₃₄", "nominal_atomic_percent": {"Ge": 16.0, "S": 50.0, "Te": 34.0}, "how_its_cells_were_made": "A learned potential (a NEP) cooled 6 melts of about 100 atoms (starting temperature 1200 K) at 0.7 K/ps, under 0.3 GPa, and another, PET-MAD, annealed them. VASP, in r²SCAN+rVV10 without spin, then relaxed each glass's atoms and volume at 0 K. The melts were cooled under a load, which was chosen to bring six trial glasses near their measured densities. So fast a quench leaves more disorder than a real glass has, and the composition may really crystallise or unmix.", "cell": "Number 6 of 6. One cell's values scatter about the glass's.", "atoms_in_the_cell": {"Ge": 16, "S": 50, "Te": 34}, "structure": {"method": "A learned potential's quench, last relaxed in r²SCAN+rVV10 by our DFT code.", "cubic_cell_side_angstrom": 14.4, "positions_angstrom": {"Ge": [[14.16, 9.83, 0.83], [5.09, 10.76, 3.84], [10.76, 10.79, 8.2], [2.23, 12.99, 9.63], [6.94, 12.62, 5.09], [1.66, 10.5, 3.49], [4.0, 10.22, 11.17], [3.42, 1.03, 1.1], [1.42, 1.47, 7.7], [10.95, 10.59, 11.73], [12.27, 8.12, 13.85], [3.26, 13.16, 12.9], [8.1, 0.41, 6.7], [6.91, 4.01, 0.09], [7.21, 1.96, 9.41], [5.68, 1.19, 12.83]], "S": [[2.33, 0.06, 11.3], [1.66, 9.01, 5.15], [13.98, 11.4, 3.48], [0.32, 4.99, 4.19], [10.32, 9.01, 13.18], [0.23, 12.01, 9.81], [9.01, 12.98, 5.74], [11.68, 10.09, 6.27], [7.49, 1.86, 13.95], [2.27, 2.47, 2.42], [12.58, 8.49, 1.65], [6.54, 3.04, 7.65], [2.42, 4.47, 8.53], [12.26, 5.97, 13.48], [5.87, 5.05, 12.89], [11.82, 9.67, 9.88], [1.88, 9.56, 1.48], [3.84, 2.17, 13.62], [5.44, 2.0, 10.76], [8.49, 7.46, 3.46], [3.31, 2.7, 7.95], [14.06, 9.24, 13.1], [6.03, 10.24, 11.99], [5.72, 10.97, 6.03], [8.99, 3.03, 10.38], [2.56, 11.05, 12.67], [8.6, 10.2, 8.22], [4.03, 11.67, 9.42], [9.05, 2.39, 6.3], [7.88, 14.29, 8.86], [2.28, 13.62, 0.47], [11.22, 12.98, 8.38], [3.26, 12.03, 3.7], [13.4, 1.17, 12.86], [8.98, 11.5, 11.17], [0.08, 1.71, 9.42], [2.39, 13.86, 7.57], [7.65, 7.47, 10.62], [0.91, 6.08, 0.66], [10.56, 8.37, 6.07], [4.88, 8.66, 3.16], [6.07, 0.19, 5.73], [13.71, 11.94, 1.5], [5.25, 0.33, 2.13], [5.5, 13.35, 12.95], [3.59, 8.21, 10.31], [12.29, 12.11, 12.72], [5.49, 4.06, 1.83], [6.83, 11.87, 3.0], [0.66, 2.02, 5.7]], "Te": [[11.04, 1.78, 1.43], [11.22, 2.19, 12.84], [10.58, 12.89, 14.22], [12.12, 14.06, 4.66], [9.22, 13.78, 12.02], [13.22, 13.2, 7.04], [10.76, 5.68, 8.18], [0.15, 2.89, 14.12], [0.47, 9.84, 8.68], [1.34, 7.12, 10.63], [3.03, 2.37, 4.76], [10.58, 4.43, 2.24], [13.75, 1.72, 2.11], [2.53, 6.15, 6.83], [2.68, 10.21, 7.08], [13.34, 6.67, 7.43], [11.41, 2.19, 5.41], [8.12, 5.3, 4.6], [6.23, 7.8, 12.58], [3.28, 5.82, 14.21], [1.6, 6.58, 2.89], [6.84, 5.63, 9.26], [5.25, 7.16, 7.49], [12.84, 3.6, 8.52], [13.46, 4.9, 11.06], [11.0, 6.15, 11.04], [9.17, 5.3, 0.06], [5.48, 5.53, 5.22], [10.97, 1.76, 9.84], [8.3, 9.26, 5.96], [6.81, 7.98, 1.81], [6.06, 2.3, 3.35], [2.59, 4.88, 11.75], [12.79, 6.37, 4.74]]}}, "density": {"method": "The volume that VASP's r²SCAN+rVV10 gave after the learned potential's quench.", "known_error": "It was about 4% under the measured density in 32 chalcogenide glasses and films.", "g_per_cm3": 3.95}, "thermal_conductivity": {"method": "Calculated by the harmonic theory of Allen and Feldman, in r²SCAN+rVV10 without spin, by our plane-wave PAW DFT code. That relaxed the cell's atoms again at its volume, to 0.003 eV/Å, and found its force constants by perturbation theory, at 300 eV and Γ. They were interpolated to 4×4×4 wavevectors, with the long-ranged forces of the Born charges. A mode's diffusivity sums its couplings to the others by the heat flux, and we gave that sum's delta function a Gaussian's standard deviation of 0.47 meV, which is four spacings of the lower half of the modes. The modes have Bose–Einstein statistics, and the structure is frozen at every temperature. Anharmonicity, the long free paths of sound waves, any electrons' heat and a film's interfaces are left out.", "known_error": "It usually reads low, and it failed its check on changes. For about 35 chalcogenide glasses and films at room temperature, it gave a median of about 0.75 of the measured value, and 0.6 to 1.15 for eight in ten. Most bulk selenides read about 0.7, as did Ge₂Sb₂Te₅, the best-measured film, while one laboratory's films and two Te-rich glasses mostly read high. It followed the changes among bulk Ge–Ga–Se glasses, but among like tellurides it did worse than assuming none. Other temperatures are unchecked, and many such glasses soften or crystallise below 600 K.", "at_300_k_w_per_m_k": 0.15, "along_x_y_and_z_at_300_k_w_per_m_k": [0.127, 0.154, 0.17], "by_temperature_w_per_m_k": {"100 K": 0.132, "150 K": 0.142, "200 K": 0.146, "250 K": 0.149, "300 K": 0.15, "400 K": 0.152, "500 K": 0.153, "600 K": 0.153}}, "dielectric_response": {"method": "Perturbation theory in r²SCAN+rVV10 by our DFT code, on one shifted k-point, with the ions' part from the harmonic modes at Γ. One soft mode can dominate that part in a cell.", "known_error": "These weren't checked against measurements, and defect levels in a quenched cell's gap can inflate them. In 99 chalcogenide cells the electronic constant was a median 6% above that of a method in VASP, and the static one 9%. In this cell, the program warned that the k-points may be too few for this response.", "electronic_dielectric_constant": 9.4, "static_dielectric_constant": 17.1, "mean_born_charges_e": {"Ge": 2.95, "S": -1.46, "Te": 0.76}}, "run_times": ["r²SCAN+rVV10 relaxation, perturbation theory with a field and Allen–Feldman sums in our DFT code (100 atoms): 840 s on 16 vCPUs (AMD EPYC)."]}